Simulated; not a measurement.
{"material": "amorphous Al₀.₉Ga₀.₁O₀.₉₁N₀.₃₉ on GaN", "family": "amorphous insulators on GaN and silicon carbide", "design": {"channel": "GaN", "host": "Al", "guest": "Ga", "share": 0.1, "nitrogen": 0.3}, "what": "band alignment of amorphous Al₀.₉Ga₀.₁O₀.₉₁N₀.₃₉ on GaN(0001)", "method": "The line-up is the mean of 10 stacks in r²SCAN, and the insulator's edges are the median of 6 vibrating cells in dielectric-dependent PBE0. All were quenched with the learned potential PET-MAD. The channel's edges are HSE06's, with spin–orbit coupling. The code is our DFT code, but for the channel's lattice and spin–orbit shift and the permittivity, which are VASP's. The interfaces are abrupt, with no interlayer. A stack has a gap if r²SCAN gives it over 0.3 eV at its one k-point. The others are averaged in, and the barriers are unsound if they are the majority. The optical permittivity is from r²SCAN in VASP.", "check_against_measurements": {"summary": "Barriers for holes were compared with 18 photoemission values from three groups, mostly of simple oxides on GaN. A change of insulator within one group's values was 0.63 eV off, against 1.03 eV for predicting no change, but among the metal oxides alone it was hardly better than predicting no change. Barriers for electrons failed the same check (1.6 eV off, no better than no change), and oxynitrides, the interface's own dipole and the other properties are unchecked.", "properties": {"barrier for holes": {"bar": "missed, with an error in a change of 0.63 eV, where 0.5 was allowed and predicting no change gives 1.03", "least_change_taken_as_resolved": "0.65 eV"}}, "failed": {"barrier for electrons": "an error in a change of 1.63 eV, against a bar of 0.50 and 1.60 for predicting no change"}}, "known_limit": "Against 12 measured cases on GaN and SiC, ten of this method's conduction edges were within about 0.8 eV, as often high as low. MgO's was about 3 eV too low, and that of an oxide of Al and Ti 1.5 eV too high. So a change in the barrier for electrons between insulators was no better than predicting none.", "caveats": ["By our own rule, a cell is partly crystallised if its cations' strongest Bragg peak is over half a perfect crystal's. Glassy ones have 0.15 to 0.4 of it, and some lie between.", "The hybrid's gaps of these glasses can miss those of real films by about 2 eV either way. Silica's is 9.9 eV against a measured 8.9 (Afanas'ev and Stesmans, 2000), and MgO's barriers on GaN are 2.3 eV for holes and 0.1 for electrons, against a measured 1.2 and 2.8 (Supardan and colleagues, 2019)."], "against_photoemission": "This very pair wasn't compared. In the check's Al₂O₃ on GaN, the insulator's conduction edge over the channel's valence edge is 0.13 eV above the median of 3 series of measurements (whose values span 0.8 eV), and the barrier for holes is within 0.1 eV of the median of 2 series of measurements (whose values span 0.8 eV). Nitrogen moves the valence edge, and this design may miss by another amount.", "percent_of_stacks_with_a_gap": 60.0, "channel_gap_ev": 3.154, "values": {"electron_barrier_ev": 1.869, "hole_barrier_ev": 0.097, "insulator_gap_ev": 5.119}, "standard_errors_of_sampling": {"electron_barrier_ev": 0.162, "hole_barrier_ev": 0.165, "insulator_gap_ev": 0.12}, "partly_crystallised_but_counted_with_the_rest": {"stacks": "0 of 10", "cells_of_the_glass": "0 of 6"}, "definitions": "The barrier for holes is the channel's valence edge less the insulator's, and that for electrons is the insulator's conduction edge less the channel's. By our own rule, the glass's valence edge passes over one filled level for every 20 anions, which in oxides usually puts it 0.2 to 0.7 eV under the highest, and with nitrogen can put it further. Its conduction edge passes over up to as many empty levels that are spread over fewer than ten atoms.", "run_times": ["r²SCAN and HSE06 on the channel's crystal in our DFT code (4 atoms): 11 s on 16 vCPUs (Intel Xeon).", "melt, quench and vibrations of the glass with PET-MAD, 6 runs (129 atoms): 2,273 to 2,385 s each on 4 vCPUs (AMD EPYC).", "r²SCAN relaxation of the glass in our DFT code, 6 runs (129 atoms): 110 to 417 s each on 16 vCPUs (AMD EPYC, Intel Xeon).", "levels of the glass in our DFT code, once with HSE06 and twice with dielectric-dependent PBE0, 6 runs (129 atoms): 195 to 565 s each on 16 vCPUs (Intel Xeon).", "melt and quench of the insulator on the channel with PET-MAD, 10 runs (314 atoms): 904 to 1,890 s each on 16 vCPUs (AMD EPYC, Intel Xeon).", "r²SCAN relaxation of the stack in our DFT code, 10 runs (404 atoms): 297 to 702 s each on 16 vCPUs (AMD EPYC, Intel Xeon)."]}